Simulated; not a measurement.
{"formula": "Ca2ZnGa", "space_group": "Amm2", "property": "optical response and colour of a metal", "method": {"name": "r²SCAN", "program": "dft", "known_error": "In our tests on 21 metals, its reflectance near 633 nm missed the measured one by 4 percentage points in the median, but by 19 to 28 in copper, TiN and AuAl₂, and in an earlier test by 38 in VN."}, "notes": ["The spectrum is that of independent particles, without local fields or spin–orbit coupling. The free electrons' damping isn't calculated, but taken as 0.1 eV. The transitions between bands are smeared by 0.1 eV, and their lifetimes, which would smooth peaks and dips, are left out.", "A reflectance is a flat surface's at normal incidence, and the colour is that of its mirror reflection in daylight. They and ε are means over polarisations. The film is free-standing and has that mean ε, and the sunlight is AM1.5G. The sphere is far smaller than the wavelength, and a value for a range is a mean over photon energy. The dip is the lowest clear local minimum from 390 to 750 nm, and its place is only rough.", "The lowest plasmon is taken as the first energy at which ε₁ rises through zero with an ε₂ under 2, or under 5 if that zero is sharp. The strongest peak of energy loss can lie far higher. Over 8 eV ε₁ often grazes zero, so the plasmon can be many eV wide, and another zero could have counted. Its energy hasn't been tested against measurement."], "values": {"unscreened_plasma_energy_of_free_electrons_eV": 3.86, "least_unscreened_plasma_energy_over_polarisations_eV": 2.45, "polarisation_of_plasmon_and_onset": "along b", "lowest_plasmon_eV": 11.04, "interband_onset_eV": null, "reflectance_percent": {"450 nm": 55, "550 nm": 52, "633 nm": 66, "650 nm": 66}, "permittivity_at_633_nm": {"ε1": -9.2, "ε2": 12}, "dip_in_reflectance": {"wavelength_nm": 530, "reflectance_percent": 51}, "interband_ε2": {"0.5 eV": 45, "0.75 eV": 30, "1 eV": 29, "1.25 eV": 30, "1.5 eV": 24, "2 eV": 10, "3 eV": 6.5, "5 eV": 4.6}, "plasmonic_quality_−ε1/ε2_at_633_nm": 0.8, "colour_CIELAB": {"L*": 80, "a*": 9, "b*": 1, "C*": 9}, "sunlight_absorbed_by_an_opaque_piece_percent": 36, "daylight_through_a_10_nm_film_percent": 42, "width_of_hyperbolic_range_eV": 0.0, "absorption_of_a_small_sphere_in_water_um2_per_um3": {"400 to 700 nm": 33, "700 to 1350 nm": 4.7}, "mean_interband_ε2_from_800_to_2500_nm": 30}, "structure": {"cell": {"a": 4.508, "b": 3.99, "c": 11.444}, "sites": [["Ca", "2a", 0, 0, 0], ["Ca", "2b", 0.5, 0, 0.2922], ["Zn", "2a", 0, 0, 0.7056], ["Ga", "2b", 0.5, 0, 0.5816]], "relaxed_in": "r²SCAN", "starting_structure": "a calculated one from the Open Quantum Materials Database"}, "ground_state": {"method": "r²SCAN", "program": "dft", "energy_above_hull_meV_per_atom": 23, "magnetic_order": "none"}, "notes_on_the_results": {"notes": ["The free electrons' plasma energy is 3.86 eV (3.4 along a, 5.2 along b and 2.4 along c). The plasmon is given for light polarised along b, where the crystal conducts best. That polarisation's ε₁ first rises through zero at 4.39 eV, but with an ε₂ of 2.9 that is too damped to count as a plasmon. With such a loss a zero counts only if its width is under a fifth of its energy, and this one's width is 1.26 eV. The lowest zero that is sharp, or has little loss, is the plasmon at 11.04 eV.", "Up to 8 eV, the mean ε₂ of the transitions between bands has a local peak of 5.5 at 4.7 eV. For light polarised along b, the ε₂ of the transitions between bands is already over 1 at 0.3 eV, the lowest energy that is looked at, so no onset is given. A clear window, in which it stays under 1 just above the plasmon, is looked for only where the plasmon lies under 5 eV.", "At 633 nm, depending on the polarisation, it reflects 63% along a, 69% along b and 65% along c, a contrast of 6 points.", "Between 0.5 and 5 eV, a small sphere of it in water absorbs with its most prominent peak at 3.58 eV, where its cross-section for each volume is 74 μm² per μm³ and ε is −1.7 + 3.9i for the polarisation that absorbs most. The sphere's plasmon needs ε₁ near −3.5 and a small ε₂.", "From 4.01 eV to 5.16 eV, ε₁ is negative for one polarisation and positive for another, and that is the widest of several such stretches. But to count as hyperbolic it has to be larger in size than ε₂ in both, and no such range is 0.05 eV wide. Within that stretch it comes nearest at 4.29 eV, where ε is −1.3 + 5.0i along a, −0.41 + 3.0i along b and 1.0 + 3.7i along c."]}, "run_times": {"this_property": ["r²SCAN single point with independent-particle optics (4 atoms, 576 k-points, 63 bands, k·p interpolation between the k-points): 1.8 min on 4 vCPUs (Intel Xeon)."]}}